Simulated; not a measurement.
{"formula": "Ba2Mg12Zn5", "space_group": "R-3m", "property": "Bader charges", "method": {"name": "r²SCAN, with Bader's analysis of the density", "program": "our DFT code", "known_error": "In our tests on over 100 crystals, our DFT code's and VASP's mean charges of an element differed by 0.01 e in the median, and by about 0.3 e at most, in perchlorates, where our DFT code's match a calculation with all the electrons."}, "notes": ["Sites are numbered by element in the order of the structure's list, and are given only where an element's atoms differ by 0.05 e or more.", "A Bader charge is not an oxidation state: in a salt it's usually smaller, and in an alloy it also counts how the atoms share the space.", "Our own script averages the atoms' charges, and gives any maximum of the density on a bond between two like atoms of a non-metal or metalloid to those atoms.", "Electrons between the atoms, as in an electride, count as an atom's unless the density has a maximum there."], "caution": "Some of these results are doubtful; see the notes after them.", "values": {"mean_charges_e": {"Ba": 1.0, "Mg": null, "Zn": -2.25}, "charges_of_unlike_sites_e": {"Zn1": -0.91, "Zn2": -3.14}, "mean_basin_volumes_Å3": {"Ba": 30.9, "Mg": 13.6, "Zn": 39.3}, "electrons_outside_the_atoms_per_formula_unit": null}, "structure": {"cell": {"a": 10.178, "c": 14.812}, "sites": [["Ba", "6c", 0, 0, 0.3383], ["Mg", "18f", 0.2876, 0, 0], ["Mg", "18h", 0.1565, 0.8435, 0.1797], ["Zn", "6c", 0, 0, 0.089], ["Zn", "9d", 0.5, 0, 0.5]], "relaxed_in": "r²SCAN", "starting_structure": "a calculated one from the Alexandria database"}, "ground_state": {"method": "r²SCAN", "program": "our DFT code", "energy_above_hull_meV_per_atom": 50, "magnetic_order": "none"}, "notes_on_the_results": {"notes": ["The density has maxima away from the nuclei, whose 2.22 electrons per formula unit belong to no atom.", "Some are so faint that a small change of the density could remove them. Mg has +0.95 e with them and about +0.77 without, so its charge is not settled.", "The basins leave out 5% of the cell, where the density is under 0.001 electrons per bohr³ or belongs to no atom."]}, "run_times": {"this_property": ["Our DFT code, r²SCAN single point with Bader charges (19 atoms, 200 k-points): 28 s on 16 vCPUs (AMD EPYC)."]}}